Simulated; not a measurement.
{"material": "Pm-3m ThRh₃(100) on I4/mcm W₂B(211)", "family": "joints between two conductors", "design": {"substrate": "W2B", "film": "ThRh3", "fit": 1}, "method": "One abrupt interface between two stoichiometric slabs in vacuum, at 0 K, with the film strained to the substrate. Indices are on the axes of each space group's standard setting. Each crystal was relaxed beforehand in r²SCAN+rVV10 in VASP. The learned potential PET-MAD ranked its faces and endings, and with D3 chose the arrangement, and but for magnetic metals and some other magnets set the film's thinning and inner displacements and each slab's far face, which DFT holds as they are. r²SCAN+rVV10 in our DFT code (PAW, 480 eV, dipole correction) relaxed up to 6 Å on each side of the interface, and the same atoms of each slab alone, for up to three pairs of endings. The values are those of the pair with the highest work of separation less the cost of its two cuts, which is the potential's less what the bare slabs gain in DFT.", "check_against_measurements": {"summary": "The works were compared with published values for 30 pairs. The 6 pairs of solid elements, whose values rest on estimated surface energies, were 0.27 J/m² off (root mean square), but the 24 of a metal on a carbide, nitride or boride, mostly measured as liquid drops and then raised by 28% (the median by which the solid metals' calculated surface energies exceed their liquids' measured surface tensions), were 1.3 J/m² too high on average, and their differences hardly beat predicting none (1.15 against 1.26 J/m²). The work functions of 41 faces, nearly all of elements, were 0.31 eV off, and 0.11 eV too low on average. Works between other compounds, and the distance, are unchecked. About a fifth of the library was added after this comparison: most of its magnets, ordered alloys and semimetals, every crystal of over 24 atoms, and those with Pr, Nd or a noble gas.", "properties": {"work of separation": {"bar": "missed, with an error in a change of 1.18 J/m², against a bar of 0.45 and 1.44 for predicting no change", "least_change_taken_as_resolved": "1.45 J/m²"}, "contact potential": {"bar": "missed, with an error in a change of 0.41 eV, against a bar of 0.30 and 0.82 for predicting no change", "least_change_taken_as_resolved": "0.45 eV"}}}, "warnings": ["Nothing tests how far the two crystals would react in time, or whether this interface could be grown. Other faces, endings or oxygen contents can give very different values."], "caution": "Some of these results are doubtful; see the notes after them.", "substrate": {"formula": "W2B", "space_group": "I4/mcm", "lattice_lengths_A": [5.542, 5.542, 4.753], "face": "(211)", "cells_in_the_ending": 1, "outer_planes_before_relaxing": "WB, W₂ at 0.5 Å, WB at 1.0 Å, WB at 2.3 Å", "on_the_relaxed_bare_face": "each element's outermost atom lies at a depth of 0.0 Å for B and 0.2 Å for W", "bare_work_function_eV": 4.89}, "film": {"formula": "ThRh3", "space_group": "Pm-3m", "lattice_lengths_A": [4.095, 4.095, 4.095], "face": "(100)", "cells_in_the_ending": 1, "outer_planes_before_relaxing": "Rh₂, ThRh at 2.0 Å", "on_the_relaxed_bare_face": "each element's outermost atom lies at a depth of 0.0 Å for Rh and 1.9 Å for Th", "note": "The lattice lengths are the unstrained crystal's, and the bare levels the strained film's.", "bare_work_function_eV": 4.83}, "fit": "4 cells of ThRh₃(100) on 2 of W₂B(211), with [001] along [11-3], in 66.4 Å² and 120 atoms; the film is strained by +0.1% and −1.1% in the plane and +0.5% along its normal", "values": {"work_of_separation_J_per_m2": 5.68, "shortest_distance_across_A": 2.09, "contact_potential_eV": -0.06}, "standard_errors": {}, "definitions": {"work_of_separation_J_per_m2": "The energy to part the interface into two relaxed slabs, with the film still strained.", "shortest_distance_across_A": "The shortest distance between an atom of the substrate and one of the film.", "contact_potential_eV": "The film's work function less the substrate's, on the bare faces that join."}, "search": ["the learned potential PET-MAD, with D3's dispersion, relaxed 32 placings of 2 pairs of endings, and has a work of separation of 6.18 J/m² for this one", "W₂B ends, before relaxing and in one cell of its face, in WB, W₂ at 0.5 Å, WB at 1.0 Å, WB at 2.3 Å", "ThRh₃ ends, before relaxing and in one cell of its face, in Rh₂, ThRh at 2.0 Å"], "other_endings": [], "bonding": "shortest distance across 2.09 Å (Rh–B, the film's atom first); contacts within 1.17 times their covalent radii and 0.7 Å of both atoms' shortest: Rh–B 12.0 per nm² at 2.09–2.34 Å, Rh–W 39.1 per nm² at 2.53–3.11 Å", "structure": {"cell_A": [[3.698, 7.247, 0.0], [-5.469, 7.247, 0.0], [0.0, 0.0, 38.4]], "symbols": "B W W W W B B W W W W B B W W W W B B W W W W B B W W W W B B W W W W B B W W W W B B W W W W B B W W W W B B W W W W B B W W W W B B W W W W B Th Rh Rh Rh Th Rh Rh Rh Th Rh Rh Rh Th Rh Rh Rh Th Rh Rh Rh Th Rh Rh Rh Th Rh Rh Rh Th Rh Rh Rh Th Rh Rh Rh Th Rh Rh Rh Th Rh Rh Rh Th Rh Rh Rh", "substrate_atoms": 72, "positions_from_the_learned_potential_A": [[0.94, 3.39, 7.29], [3.34, 6.94, 7.52], [-2.24, 11.15, 7.63], [-3.37, 8.65, 7.77], [1.0, 5.61, 7.97], [-1.0, 9.26, 7.71], [-2.52, 7.13, 9.42], [0.88, 3.41, 9.59], [-4.77, 7.67, 9.8], [-2.19, 12.4, 9.85], [-2.32, 9.43, 10.14], [1.02, 5.7, 10.33], [-0.36, 3.79, 11.57], [2.12, 7.22, 11.71], [1.98, 4.21, 12.03], [0.79, 1.82, 12.08], [-0.19, 6.05, 12.43], [-2.39, 9.4, 12.61], [-3.62, 7.69, 13.71], [-0.35, 3.8, 13.88], [-1.32, 8.04, 14.25], [2.01, 5.66, 14.27], [-3.55, 9.9, 14.65], [-0.28, 5.97, 14.84], [-2.32, 11.63, 15.85], [-3.66, 7.62, 16.07], [0.83, 4.61, 16.47], [-1.37, 9.5, 16.48], [3.18, 6.53, 16.82], [-3.71, 9.71, 17.1], [-4.77, 8.2, 18.03], [-2.51, 11.44, 18.18], [-2.48, 8.45, 18.68], [0.83, 6.13, 18.65], [0.71, 3.02, 19.12], [3.12, 6.43, 19.07], [0.06, 10.64, 7.29], [-1.24, 6.94, 7.52], [-1.36, 3.9, 7.63], [1.22, 8.65, 7.77], [-3.58, 5.61, 7.97], [-0.11, 2.01, 7.71], [2.06, 7.13, 9.42], [-0.01, 10.66, 9.59], [-0.18, 7.67, 9.8], [-1.31, 5.15, 9.85], [-1.44, 2.18, 10.14], [-3.57, 5.7, 10.33], [-1.25, 11.03, 11.57], [-2.46, 7.22, 11.71], [-2.6, 4.21, 12.03], [-0.1, 9.06, 12.08], [-1.07, 13.3, 12.43], [-1.5, 2.15, 12.61], [0.96, 7.69, 13.71], [-1.24, 11.04, 13.88], [-0.43, 0.79, 14.24], [-2.55, 5.65, 14.28], [1.04, 9.9, 14.65], [-1.16, 13.21, 14.81], [-1.45, 4.35, 15.91], [0.91, 7.64, 16.08], [-0.05, 11.86, 16.44], [-0.48, 2.25, 16.49], [-1.38, 6.51, 16.91], [0.88, 9.75, 17.12], [-0.15, 8.27, 18.02], [-1.57, 4.21, 18.32], [2.1, 8.52, 18.7], [-3.76, 6.08, 18.57], [-0.25, 10.37, 19.11], [-1.5, 6.39, 19.32], [1.62, 5.37, 31.11], [0.72, 8.08, 30.93], [2.55, 7.18, 29.05], [-0.21, 6.27, 29.05], [1.62, 5.37, 26.99], [0.72, 8.09, 26.97], [2.55, 7.19, 24.9], [-0.22, 6.29, 24.91], [1.64, 5.29, 22.95], [0.69, 8.11, 22.93], [2.05, 7.07, 20.89], [-0.32, 8.06, 20.29], [-0.23, 1.75, 31.11], [-1.13, 4.46, 30.93], [0.7, 3.56, 29.05], [1.64, 9.89, 29.05], [-0.23, 1.75, 26.99], [-1.13, 4.46, 26.97], [0.67, 3.56, 24.97], [1.63, 9.88, 24.94], [-0.16, 1.8, 22.86], [-1.18, 4.47, 23.05], [-0.18, 4.91, 20.62], [-1.9, 2.7, 20.82], [-0.19, 10.8, 31.11], [-1.09, 13.52, 30.93], [-2.96, 5.37, 29.05], [-2.02, 11.7, 29.05], [-0.19, 10.81, 26.99], [-1.09, 13.52, 26.97], [-2.97, 5.4, 24.91], [-1.98, 11.74, 24.94], [-0.22, 10.75, 22.88], [-4.75, 6.32, 22.85], [-2.74, 5.24, 20.75], [-1.61, 12.38, 20.53], [-2.04, 7.18, 31.11], [-2.94, 9.9, 30.93], [-1.11, 8.99, 29.05], [-3.87, 8.08, 29.05], [-2.04, 7.18, 26.99], [-2.94, 9.9, 26.97], [-1.09, 8.96, 24.95], [-3.89, 8.04, 24.94], [-2.02, 7.24, 22.74], [-2.93, 9.87, 23.19], [-2.67, 10.02, 20.67], [-4.56, 7.84, 20.32]], "relaxed_positions_A": [[0.94, 3.39, 7.29], [3.34, 6.94, 7.52], [-2.24, 11.15, 7.63], [-3.37, 8.65, 7.77], [1.0, 5.61, 7.97], [-1.0, 9.26, 7.71], [-2.52, 7.13, 9.42], [0.88, 3.41, 9.59], [-4.77, 7.67, 9.8], [-2.19, 12.4, 9.85], [-2.32, 9.43, 10.14], [1.02, 5.7, 10.33], [-0.36, 3.79, 11.57], [2.12, 7.22, 11.71], [1.98, 4.21, 12.03], [0.79, 1.82, 12.08], [-0.19, 6.05, 12.43], [-2.39, 9.4, 12.61], [-3.62, 7.69, 13.71], [-0.35, 3.8, 13.88], [-1.31, 8.03, 14.25], [1.98, 5.66, 14.28], [-3.54, 9.9, 14.66], [-0.33, 5.92, 14.89], [-2.33, 11.64, 15.86], [-3.68, 7.61, 16.05], [0.84, 4.6, 16.48], [-1.37, 9.51, 16.48], [3.18, 6.53, 16.85], [-3.7, 9.71, 17.09], [-4.75, 8.26, 17.99], [-2.5, 11.44, 18.2], [-2.5, 8.46, 18.7], [0.8, 6.14, 18.65], [0.72, 3.07, 19.1], [3.08, 6.37, 19.13], [0.06, 10.64, 7.29], [-1.24, 6.94, 7.52], [-1.36, 3.9, 7.63], [1.22, 8.65, 7.77], [-3.58, 5.61, 7.97], [-0.11, 2.01, 7.71], [2.06, 7.13, 9.42], [-0.01, 10.66, 9.59], [-0.18, 7.67, 9.8], [-1.31, 5.15, 9.85], [-1.44, 2.18, 10.14], [-3.57, 5.7, 10.33], [-1.25, 11.03, 11.57], [-2.46, 7.22, 11.71], [-2.6, 4.21, 12.03], [-0.1, 9.06, 12.08], [-1.07, 13.3, 12.43], [-1.5, 2.15, 12.61], [0.96, 7.69, 13.71], [-1.24, 11.04, 13.88], [-0.43, 0.78, 14.24], [-2.58, 5.66, 14.29], [1.05, 9.9, 14.67], [-1.2, 13.17, 14.86], [-1.45, 4.37, 15.9], [0.89, 7.63, 16.04], [-0.05, 11.85, 16.48], [-0.49, 2.26, 16.47], [-1.39, 6.52, 16.93], [0.88, 9.75, 17.12], [-0.16, 8.27, 18.02], [-1.57, 4.21, 18.3], [2.09, 8.5, 18.69], [-3.79, 6.13, 18.64], [-0.25, 10.36, 19.11], [-1.54, 6.38, 19.4], [1.59, 5.3, 31.13], [0.68, 8.01, 30.95], [2.51, 7.11, 29.08], [-0.25, 6.2, 29.07], [1.58, 5.3, 27.02], [0.68, 8.01, 27.0], [2.53, 7.11, 24.95], [-0.27, 6.23, 24.93], [1.61, 5.22, 22.97], [0.7, 8.01, 22.97], [1.94, 6.97, 20.9], [-0.36, 8.08, 20.31], [-0.26, 1.67, 31.13], [-1.17, 4.39, 30.95], [0.66, 3.48, 29.08], [1.6, 9.82, 29.07], [-0.26, 1.67, 27.02], [-1.17, 4.39, 27.0], [0.63, 3.5, 24.99], [1.59, 9.82, 24.96], [-0.19, 1.69, 22.94], [-1.21, 4.41, 23.05], [-0.19, 4.91, 20.63], [-1.79, 2.56, 20.85], [-0.22, 10.73, 31.13], [-1.13, 13.44, 30.95], [-3.0, 5.29, 29.08], [-2.06, 11.63, 29.07], [-0.22, 10.73, 27.02], [-1.13, 13.45, 27.0], [-3.01, 5.33, 24.9], [-2.01, 11.67, 24.97], [-0.25, 10.66, 22.85], [-4.8, 6.21, 22.89], [-2.73, 5.01, 20.71], [-1.62, 12.33, 20.59], [-2.07, 7.11, 31.13], [-2.98, 9.82, 30.95], [-1.15, 8.92, 29.08], [-3.9, 8.01, 29.07], [-2.07, 7.11, 27.02], [-2.98, 9.83, 27.0], [-1.12, 8.87, 24.95], [-3.89, 7.96, 24.96], [-2.06, 7.12, 22.68], [-2.95, 9.8, 23.26], [-2.74, 9.97, 20.74], [-4.79, 7.93, 20.22]], "largest_force_eV_per_A": 0.056}, "notes_on_the_results": {"warnings": ["The joined cell has rearranged, moving an atom of Rh in ThRh₃ by 2.0 Å, and another search could end elsewhere.", "Alone, the slab of ThRh₃ has rearranged, moving an atom of Rh by 2.4 Å, much as in the joined cell. Its bare levels are that slab's, and the work is measured against it."]}, "run_times": ["structure search with the learned potential PET-MAD and D3 (120 atoms): 358 s on 16 vCPUs (AMD EPYC).", "r²SCAN+rVV10 relaxation of a slab in our DFT code, 3 runs (48 to 120 atoms): 52 to 229 s each on 16 vCPUs (AMD EPYC, Intel Xeon).", "r²SCAN+rVV10 single point of a slab in our DFT code, 3 runs (48 to 120 atoms): 33 to 263 s each on 16 vCPUs (AMD EPYC, Intel Xeon)."]}